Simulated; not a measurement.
{"formula": "In4Se3S", "space_group": "P6_3mc", "property": "Seebeck coefficient against doping and temperature", "of": {"carriers": "electrons"}, "method": {"name": "Boltzmann equation at a constant relaxation time, on r²SCAN's bands with spin–orbit coupling and without rVV10", "program": "The DFT code and BoltzTraP2 26.3.1", "known_error": "In our tests on 18 doped crystals with gaps under 1 eV in r²SCAN, it missed 76 measured coefficients by 24 μV/K in the median, and nine in ten by under 100. Our checks add no k-points between the lines that a note describes, so a value can occasionally be off by several times what they show, above all where many bands cross near an edge, as in a supercell."}, "notes": ["Each mass is that of one parabolic band with as many electrons and the same conductivity or Seebeck coefficient.", "The values without an axis are for grains of all orientations side by side.", "While one sign of carrier conducts, the coefficient depends on how the relaxation time changes with energy, and not on its length. The second set of values has scattering in proportion to the density of states, which in doped crystals missed measurements by more, nearly always falling short, and sometimes had the wrong sign.", "The highest power factor is sought among the dopings of 10¹⁷ to 10²¹ per cm³ that give the coefficient the carriers' own sign, and leave the Fermi level within 0.5 eV of the gap.", "Doping only moves the Fermi level in the static crystal's bands, which is crude at 10²¹ per cm³. Phonon drag and polarons are left out, and whether the crystal can be so doped or so heated isn't calculated."], "caution": "The crystal's structure or ground state is in some doubt; see the notes after the results.", "values": {"net_doping_per_cm3": [1e+18, 1e+19, 1e+20, 1e+21], "seebeck_coefficient_microvolt_per_K": {"300 K": [-246, -89, -25, null], "600 K": [-334, -154, -51, null], "900 K": [-389, -205, -86, null]}, "seebeck_coefficient_with_scattering_by_density_of_states_microvolt_per_K": {"300 K": [-199, -53, -2, null], "600 K": [-280, -103, -3, null], "900 K": [-329, -143, -9, null]}, "seebeck_coefficient_by_axis_microvolt_per_K": {"a": {"300 K": [-248, -91, -27, null], "600 K": [-340, -160, -58, null], "900 K": [-399, -214, -98, null]}, "c": {"300 K": [-243, null, null, null], "600 K": [-327, -144, null, null], "900 K": [-372, null, null, null]}}, "conductivity_over_relaxation_time_1e18_per_ohm_m_s": {"300 K": [0.19, 1.7, 11, null], "600 K": [0.17, 1.6, 10, null], "900 K": [0.15, 1.4, 9.8, null]}, "conductivity_over_relaxation_time_by_axis_1e18_per_ohm_m_s": {"a": {"300 K": [0.16, 1.5, 11, null], "600 K": [0.15, 1.4, 11, null], "900 K": [0.14, 1.3, 10, null]}, "c": {"300 K": [0.24, 2.1, null, null], "600 K": [0.21, 1.9, null, null], "900 K": [0.18, null, null, null]}}, "undoped_seebeck_coefficient_microvolt_per_K": {"600 K": -325, "900 K": -228}, "undoped_seebeck_coefficient_with_scattering_by_density_of_states_microvolt_per_K": {"600 K": -750, "900 K": -507}, "undoped_seebeck_coefficient_by_axis_microvolt_per_K": {"a": {"600 K": -675, "900 K": -459}, "c": {"600 K": null, "900 K": null}}, "undoped_conductivity_over_relaxation_time_1e18_per_ohm_m_s": {"600 K": 0.00047, "900 K": 0.016}, "undoped_conductivity_over_relaxation_time_by_axis_1e18_per_ohm_m_s": {"a": {"600 K": 0.00033, "900 K": 0.012}, "c": {"600 K": 0.00075, "900 K": null}}, "undoped_carriers_of_each_sign_per_cm3": {"600 K": 1900000000000000.0, "900 K": 7.3e+16}, "fermi_level_above_the_conduction_band_bottom_eV": {"300 K": [0.0, 0.11, 0.42, null], "600 K": [-0.07, 0.08, 0.41, null], "900 K": [-0.16, 0.04, 0.37, null]}, "conductivity_mass_in_electron_masses": {"300 K": [0.15, 0.16, 0.26, null], "600 K": [0.16, 0.18, 0.27, null], "900 K": [0.18, 0.2, 0.29, null]}, "seebeck_mass_in_electron_masses": {"300 K": [0.14, 0.15, 0.18, null], "600 K": [0.14, 0.15, 0.19, null], "900 K": [0.15, 0.15, 0.22, null]}, "highest_power_factor_over_relaxation_time_1e10_W_per_m_K2_s": {"300 K": 1.5, "600 K": 3.8, "900 K": null}, "doping_at_that_power_factor_per_cm3": {"300 K": 4e+18, "600 K": 1e+19, "900 K": null}, "seebeck_coefficient_at_that_power_factor_microvolt_per_K": {"300 K": -135, "600 K": -148, "900 K": null}, "with_a_coefficient_of_at_least_100_microvolt_per_K": {"highest_power_factor_over_relaxation_time_1e10_W_per_m_K2_s": {"900 K": null}, "doping_at_that_power_factor_per_cm3": {"900 K": null}, "seebeck_coefficient_at_that_power_factor_microvolt_per_K": {"900 K": null}}, "gap_of_these_bands_eV": 0.92}, "structure": {"cell": {"a": 3.981, "c": 33.458}, "sites": [["In", "2a", 0, 0, 0], ["In", "2a", 0, 0, 0.0834], ["In", "2b", "1/3", "2/3", 0.2467], ["In", "2b", "1/3", "2/3", 0.3299], ["Se", "2a", 0, 0, 0.2083], ["Se", "2a", 0, 0, 0.3684], ["Se", "2b", "1/3", "2/3", 0.9615], ["S", "2b", "1/3", "2/3", 0.1164]], "relaxed_in": "r²SCAN+rVV10", "starting_structure": "a calculated one, made by putting other elements into a structure from the Materials Project or the Crystallography Open Database and relaxing it with the learned potential PET-OMat"}, "ground_state": {"method": "r²SCAN+rVV10", "program": "dft", "energy_above_hull_meV_per_atom": 8, "magnetic_order": "none"}, "notes_on_the_results": {"notes": ["The bands have a gap of 0.92 eV, against a gap of 0.94 eV without spin–orbit coupling.", "The sums count the calculated bands' states within 1.2 eV of the band edges, with BoltzTraP2's limit on the Fermi function's argument (fd._FD_XMAX) set to 60. For the second set, our script finds the mean squared velocity at each energy in bins of 0.005 meV, on up to eight randomly shifted k-meshes.", "BoltzTraP2 interpolated the bands from 203 k-points that symmetry leaves distinct, and misses further points near the edges by about 1 meV. The crystal's lattice planes lie up to 33.5 Å apart, so each k-point near a band edge was put on a line of 16 across the zone, at right angles to those planes. As a check, the sums were repeated with lines of half as many, and with a Fourier series that is smoother from one line to the next, each time with other random shifts. That changes the given tables of Seebeck coefficients and conductivities by 5% or less, with a coefficient's size taken as at least 86 μV/K and at most 500. Any that it changes by over 5%, or doesn't give, is null, as is an axis's coefficient wherever its conductivity is. So is any mass or power factor that rests on one, or itself changes by over 10%, or whose best doping isn't settled.", "The undoped values hang on the gap, and the coefficient above all on the assumption that electrons and holes have the same relaxation time. At 600 and 900 K they hold only for a perfect crystal, since a real one's defects can outnumber so few carriers. At 300 K so few carriers cross the gap that they aren't given.", "A Seebeck coefficient is also null where the Fermi level would lie over 0.5 eV beyond the gap, which wasn't calculated.", "The remaining notes are on the crystal's structure and ground state.", "At its size, the gap in r²SCAN+rVV10 is typically 20 to 40% too narrow, by our tests, and can be under half the real one."]}, "run_times": {"this_property": ["r²SCAN single point, 2 runs (16 atoms): 11 s (36 k-points) and 40 s (200 k-points) on 4 vCPUs.", "r²SCAN single point with band energies, 2 runs (16 atoms, 64 k-points): 54 s (bands at 52 k-points) and 68 s (bands at 3 k-points) on 4 vCPUs.", "r²SCAN+SOC single point with band energies, 3 runs (16 atoms, 64 k-points): from 45 s (bands at 28 k-points) to 60 s (bands at 43 k-points) on 16 vCPUs (AMD EPYC), summing to 2.6 min.", "r²SCAN+SOC single point with band energies (16 atoms, 64 k-points, bands at 132 k-points): 2.6 min on 16 vCPUs (Intel Xeon).", "BoltzTraP2, band interpolation and Boltzmann transport, 3 runs (16 atoms, 32 bands): from 22 s (119 irreducible k-points) to 83 s (203 irreducible k-points) on 4 vCPUs (AMD EPYC), summing to 3.0 min.", "Together these used 1.8 vCPU-hours."]}}